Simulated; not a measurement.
{"formula": "NiPt3", "space_group": "Pmmn", "property": "magnetocrystalline anisotropy and orbital moments", "method": {"name": "r²SCAN with spin–orbit coupling, in the projected form, by second variation, summed by tetrahedra", "program": "dft", "known_error": "On 20 ferromagnetic metals in our tests, given their measured structures and orders, it had the measured easy direction for 16 and the anisotropy constant within a factor of two for 10, but another order can reverse its sign. r²SCAN has no unique form for spins that can tilt. On 60 random magnets with small cells, in the DFT code but with smearing, older PAW data and coarser k-meshes, the spin–orbit part in its multicollinear form, which we trust less, differed from the projected form's by a median of 21%, and had the other sign for 6. In the projected form, second variation came within 10% of self-consistent runs for 56 of the 58 of those that had both."}, "notes": ["The anisotropy field is 2K/M, the magnetic hardness is √(K/μ₀M²), and the bound on the energy product is for a coercivity as large as that field.", "With so heavy an element, second variation can be a third off a self-consistent result.", "The anisotropy is for 0 K, and includes the dipolar energy. We haven't tested the orbital moments against measurements.", "An element's sites are numbered as they come in the structure.", "The remaining notes are on the crystal's structure and ground state.", "r²SCAN can give a metal moments that are too large, or that the real one lacks, and can choose the wrong order."], "structure": {"origin_choice": 2, "cell": {"a": 4.582, "b": 5.382, "c": 4.675}, "sites": [["Ni", "2a", 0.25, 0.25, 0.1643], ["Pt", "2b", 0.25, 0.75, 0.1609], ["Pt", "4e", 0.25, 0.0043, 0.6646]], "relaxed_in": "r²SCAN", "starting_structure": "a calculated one from the Alexandria database"}, "values": {"anisotropy_constant_MJ_per_m3": 5.21, "anisotropy_energy_meV_per_magnetic_atom": 1.9, "easy_axis": "b", "hard_axis": "a", "direction_is_clear_of_the_k_point_error": true, "anisotropy_field_T": 35, "magnetic_hardness_parameter": 6.8, "bound_on_the_energy_product_kJ_per_m3": 28, "spin_magnetisation_T": 0.38, "orbital_moments_μB": {"spins along b": {"Ni": 0.015, "Pt1": 0.063, "Pt2": 0.087}, "spins along c": {"Ni": 0.015, "Pt1": 0.083, "Pt2": 0.069}}}, "ground_state": {"method": "r²SCAN", "program": "dft", "energy_above_hull_meV_per_atom": 93, "magnetic_order": "ferromagnetic"}, "notes_on_the_results": {"notes": ["Spin–orbit coupling is added to the collinear state by second variation. In r²SCAN the spin moments within atomic spheres are Ni 1.04, Pt1 0.32, Pt2 0.30 μB. The magnetic atoms are taken to be those of Ni.", "The easiest direction is b. Spins along c cost 1.87 meV per magnetic atom more, and along a, the hardest, 3.38. The barrier between the first two is K = 5.21 MJ/m³, to within about 0.31 from the k-points and how they are summed.", "In meV per magnetic atom, the energy along c less that along b is made of +1.65 from spin–orbit coupling in second variation with smearing, +0.22 from removing the smearing and +0.00 from the dipolar fields between the atoms (without a sample's shape). Half the change in each element's spin–orbit energy is Ni +0.07, Pt +0.83. That splits what two elements cause together equally between them, and would add up to the first part if second order were exact. Here the shares add up to +0.91, which is far from it, so they are at best a rough guide to which element causes the anisotropy.", "Orbital moments are means over a site's atoms, projected on orthogonalised (Löwdin) atomic orbitals, in second variation, and positive where parallel to the atom's spin.", "The dipolar part is summed over the spin density of the run without spin–orbit coupling. It leaves out each atom's field on itself, taking an atom to be all the points that lie nearest to it.", "In its projected form, r²SCAN sees the spin density only along the direction that is being tested, so a tilt of the spins away from that direction has no exchange field.", "The finest k-mesh has 10,368 points. The directions' energies are summed on it by tetrahedra, which have no smearing but converge more slowly with the k-mesh. The density, the spin and orbital moments and the elements' shares have a Gaussian smearing of 0.1 eV. The PAW data and the cutoff, of 627 eV, are the defaults of the DFT code.", "The remaining notes are on the crystal's structure and ground state.", "Another structure of this formula, one built by analogy with a form of CoPt₃, in space group R-3m, lies 89 meV per atom below the crystal."]}, "run_times": {"this_property": ["r²SCAN single point (8 atoms, 384 k-points, spin-polarised): 27 s on 8 vCPUs (Intel Xeon).", "NumPy and SciPy, dipolar sum over the spin density: 2 s on 8 vCPUs (Intel Xeon).", "r²SCAN single point with force-theorem magnetic anisotropy, continued from the converged state, 2 runs (8 atoms, 384 k-points, spin-polarised): 6.5 min (3,072-point k-mesh for the non-self-consistent bands) and 24 min (10,368-point k-mesh for the non-self-consistent bands) on 8 vCPUs (Intel Xeon).", "Together these used 4.1 vCPU-hours."]}}